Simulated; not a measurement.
{"property": "migration barrier, by several methods", "host": "ZnTe", "host_structure": "zinc-blende", "defect": "interstitial Ga", "charge": 1, "unpaired_electrons": 0, "definition": "The highest point of the lowest path that was found on which the guest can travel without end in at least one direction, counted from the defect's lowest form (a form is a relaxed local minimum), at a fixed charge and spin. As for diffusion in equilibrium, the path needn't pass through that form, though a guest that starts there has to get out of it first. The guest may take a host atom's site while that atom stays beside it (within 3.3 Å for the lowest form, unless the path has a lower one, and about 4.7 Å on the way, or 0.3 Å more in the larger cell). It leaves out the energy to form the defect, and any trapping at others. That path is r²SCAN's, for travel in all three dimensions. A rough first look in r²SCAN tried the charges +3 and +1. This one was taken as the lowest of those over part of the gap. It needn't be the stable one at a given Fermi level.", "in_every_method": "The structures are r²SCAN's, in fixed supercells on the host's r²SCAN lattice, and the other methods' values are at those. A method shares the doubts of those that it builds on. There is no zero-point, thermal or spin–orbit term, and the two functionals have no added dispersion term. The values are for supercells with no spin polarisation, and a state with opposite moments on two parts of the defect can be lower. A charged cell has a uniform background, and no correction, which would nearly cancel in a barrier.", "check_against_measurements": "Only the two functionals were set against measurements of anything like this defect. The search can miss a lower form or path, which no later method would mend, and a measured barrier can include trapping or be along a harder direction.", "methods": [{"method": "r²SCAN", "program": "dft", "how": "Plane-wave PAW DFT, on the host's r²SCAN lattice, with the supercell fixed and all atoms free. Forms were relaxed from many starts and joined by climbing-image elastic bands, in r²SCAN at 420 eV, in 64 sites with 2×2×2 k-points. The search then went on from its low forms and hops in 128 sites with one mean-value k-point. In all it took 51 relaxations and 28 bands in r²SCAN. r²SCAN's barrier is from single points on the deciding structures, at 520 eV with 2×2×2 k-points. Those runs were made earlier, and aren't among the times below.", "known_error": "It missed 10 loosely measured barriers of interstitials, most in nitrides, by 0.43 eV on average (at worst 1.15 too low).", "barrier_eV": 1.16}, {"method": "HSE06", "program": "dft", "how": "r²SCAN's value, plus the change from r²SCAN to HSE06 in self-consistent single points, in 64 sites at 520 eV with 2×2×2 k-points.", "known_error": "With its own structures it did about as well as r²SCAN on those.", "barrier_eV": 1.23}, {"method": "RPA+ on r²SCAN's orbitals", "program": "dft", "how": "r²SCAN's value, plus the change from r²SCAN to exact exchange with random-phase correlation and a local short-range correction, evaluated once on r²SCAN's orbitals. That is for the whole cell of 64 sites at 500 eV, without the cores' correlation, at the one k-point (½, ½, 0).", "known_error": "It wasn't checked on this sort of defect, and was no nearer than r²SCAN to other guests' measured barriers. Another k-point moved its change by up to 0.24 eV in a test with a small gap, and by 0.03 or less in four others.", "barrier_eV": 1.18, "each_run_with_its_scf": ["48.5 minutes on 32 vCPUs, with 30 GiB", "45.7 minutes on 32 vCPUs, with 30 GiB"]}, {"method": "RPA+ on HSE06's orbitals", "program": "dft", "how": "HSE06's value, plus the change from HSE06 to exact exchange with random-phase correlation and a local short-range correction, evaluated once on HSE06's orbitals. That is for the whole cell of 64 sites at 500 eV, without the cores' correlation, at the one k-point (½, ½, 0).", "known_error": "It wasn't checked on this sort of defect, and was no nearer than r²SCAN to other guests' measured barriers. Other k-points moved its change by up to 0.05 eV in five hops in Si and Ge.", "barrier_eV": 1.18, "each_run_with_its_scf": ["51.7 minutes on 32 vCPUs, with 38 GiB", "42.4 minutes on 32 vCPUs, with 38 GiB"]}, {"method": "CCSD(T) embedded in RPA+", "program": "dft", "how": "The value in RPA+ on HSE06's orbitals, plus the change when coupled cluster with singles, doubles and perturbative triples replaces it for a region around the defect, in the same cell and at the same k-point. It keeps about 8 to 11 virtual natural orbitals for each occupied one, with an MP2 correction for more. The rest of the crystal stays in RPA+.", "known_error": "It wasn't checked on this sort of defect, and was no nearer than r²SCAN to other guests' measured barriers. A larger region or more virtual orbitals moved it by up to 0.03 eV in five simple closed-shell hops.", "why_null": "It wasn't run, since a region of whole shells, with all the nearest neighbours of the atoms that change, would have over about 48 occupied orbitals, the limit that was set for these machines' memory.", "barrier_eV": null}], "structures": {"about": "r²SCAN's places in the smaller cell, in Å, of the atoms near the change, at the minimum and then at the saddle, where like atoms are paired by nearness. The saddle needn't lie beside the minimum, so the arrows needn't show a single hop, and an atom's periodic image may be nearer to the guest than the place that is shown.", "unit_cell_ang": [[6.114, 0.0, 0.0], [0.0, 6.114, 0.0], [0.0, 0.0, 6.114]], "supercell_ang": [[0.0, 0.0, 12.228], [12.228, 0.0, 0.0], [0.0, 12.228, 0.0]], "atoms": ["Ga 0.00 0.00 0.00 → 0.88 0.88 0.88", "Zn 1.60 -1.61 1.59 → 1.59 -1.65 1.58", "Zn 1.60 1.59 -1.60 → 1.59 1.58 -1.65", "Zn -1.60 1.60 1.60 → -1.65 1.59 1.58", "Zn -1.59 -1.60 -1.61 → -1.52 -1.52 -1.52", "Te 0.00 0.00 3.12 → -0.15 -0.15 3.28", "Te 0.00 3.11 0.00 → -0.15 3.28 -0.15", "Te 3.12 -0.01 0.00 → 3.29 -0.15 -0.16", "Te -3.12 0.00 -0.01 → -3.04 0.01 0.01", "Te 0.00 -3.13 -0.01 → 0.01 -3.05 0.00", "Te 0.00 -0.01 -3.13 → 0.01 0.00 -3.05"]}, "run_times": ["r²SCAN single point, in the DFT code, 2 runs (65 atoms): 26 to 28 s each on 16 vCPUs (AMD EPYC).", "HSE06 single point, in the DFT code, 2 runs (65 atoms): 237 to 304 s each on 16 vCPUs (AMD EPYC).", "RPA+ single point on r²SCAN's orbitals, in the DFT code, 2 runs (65 atoms): 2,743 to 2,914 s each on 32 vCPUs (AMD EPYC).", "RPA+ single point on HSE06's orbitals, in the DFT code, 2 runs (65 atoms): 2,543 to 3,105 s each on 32 vCPUs (AMD EPYC)."]}